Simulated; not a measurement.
{"formula": "PuOs3B2", "space_group": "P6/mmm", "property": "altermagnetism and spin splitting", "method": {"name": "r²SCAN", "program": "dft", "known_error": "Its classing of a given order agreed with a second analysis for all 137 antiferromagnets in our tests, so it is as sure as the calculated order and structure."}, "notes": ["These values belong to the calculated collinear order, which may well not be the real one, and another order would have others.", "The values leave out spin–orbit coupling.", "The remaining notes are on the crystal's structure and ground state.", "A partly filled 5f shell has several states in r²SCAN, and a calculation can end in one that is up to 0.1 eV per atom above the lowest, with another gap and another ranking of the magnetic orders. In our tests, r²SCAN's volumes for metals with moments on plutonium ran from 6% too small to 10% too large.", "The moments on plutonium are the spins alone, without the orbital moment, which opposes the spin and is usually as large or larger. The real moments on plutonium, and their order, may be quite different, and in many such metals they vanish. With five 5f electrons plutonium's real moment is about 1 μB at most, and with six it is zero, so a larger spin here doesn't mean a larger real moment.", "DFT can miss strong correlation in the 5f bands of plutonium, so the real states at the Fermi level may be quite different.", "r²SCAN can give a metal moments that are too large, or that the real one lacks, and can choose the wrong order."], "values": {"is_altermagnet": false, "largest_spin_moment_within_a_sphere_μB": 4.52}, "structure": {"cell": {"a": 5.569, "c": 2.967}, "sites": [["Pu", "1a", 0, 0, 0], ["Os", "3g", 0.5, 0, 0.5], ["B", "2c", "1/3", "2/3", 0]], "relaxed_in": "r²SCAN", "starting_structure": "a calculated one from the Materials Project"}, "ground_state": {"method": "r²SCAN", "program": "dft", "energy_above_hull_meV_per_atom": 34, "magnetic_order": "antiferromagnetic"}, "notes_on_the_results": {"notes": ["In the calculated order, spins are opposed in all of the Pu–Pu pairs at 2.97 Å. The real crystal's pattern can be another.", "It isn't an altermagnet, since a translation takes one spin's atoms to the other's, which makes the two spins' bands the same at every k-point. None of the orders that were searched is one."]}}